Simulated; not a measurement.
{"formula": "YbNi4Au", "space_group": "F-43m", "property": "magnetic ground state among collinear orders", "method": {"name": "r²SCAN", "program": "dft", "known_error": "On compounds of Ce, Yb and the actinides in our tests, it told rightly whether a magnet has a net moment or is an antiferromagnet in 29 of 41, and gave moments to 30 of 43 that have no magnetic order."}, "notes": ["The moments are spins alone, and a site's is that within a sphere whose radius is about 0.4 of its atom's shortest bond.", "The values with spin–orbit coupling rest on a further run, with no atom moved and the spins started along c. All the others leave it out.", "Moments that are too large can reverse the polarisation's sign, as they do in iron.", "r²SCAN binds trivalent Yb too weakly, by about 0.6 eV for each Yb atom beyond its usual error, and divalent YbCl₂ by 0.4, in our tests against measurement. It also puts Yb's filled 4f levels too high, which narrows the gap of a compound of divalent Yb or closes it.", "In our tests r²SCAN made most magnetic metals' net moments too large, a few by over half. A weak moment can be several times too large, and even a large one may not be real."], "caution": "Some of these results are doubtful; see the notes after them.", "structure": {"cell": {"a": 6.89}, "sites": [["Yb", "4a", 0, 0, 0], ["Ni", "16e", 0.6244, 0.6244, 0.6244], ["Au", "4c", 0.25, 0.25, 0.25]], "relaxed_in": "r²SCAN", "starting_structure": "a calculated one from the Materials Project"}, "values": {"magnetic_order": "ferromagnetic", "kind_of_order_is_decided_in_this_method": false, "net_moment_μB_per_formula_unit": 2.26, "magnetisation_T": 0.32, "site_moments_μB": {"Yb": 0.53, "Ni": 0.49}, "spin_polarisation_at_fermi_level_percent": -86, "with_spin_orbit": {"sizes_of_spin_moments_μB": {"Yb": 0.33, "Ni": 0.46}, "net_spin_moment_μB_per_formula_unit": 1.9}, "without_it_on_the_same_k_points": {"sizes_of_spin_moments_μB": {"Yb": 0.52, "Ni": 0.44}, "net_spin_moment_μB_per_formula_unit": 2.03}, "list_of_orders": [{"order": "parallel spins", "energy_meV_per_magnetic_atom": -3.2}, {"order": "Ni opposed to Yb (spins opposed in none of the Ni–Ni pairs at 2.45 Å, none at 4.22 Å and all of the Ni–Yb pairs at 2.86 Å)", "energy_meV_per_magnetic_atom": 4.2}, {"order": "spins opposed in none of the Ni–Ni pairs at 2.45 Å, half at 4.22 Å and 1/3 of the Ni–Yb pairs at 2.86 Å (0.4 μB on only 3/4 of the Ni)", "energy_meV_per_magnetic_atom": 11.2}]}, "ground_state": {"method": "r²SCAN", "program": "dft", "energy_above_hull_meV_per_atom": 67}, "notes_on_the_results": {"notes": ["By their coarse meshes of k-points, the list's energies can be several meV off.", "The polarisation is averaged over about 0.1 eV, and is negative since it favours the minority spin.", "The magnetic order is undecided, since the lowest states are too close to rank with confidence. One of them has a net moment of 1.1 μB per formula unit, and the values are for another.", "This is the lowest state found from 13 collinear starts. The list's distances and energies, per Yb or Ni atom, are from rougher runs with fewer k-points, on the structure relaxed from parallel spins. With the full k-points, and relaxed only where that promised a gain, the best other state lies 3.0 meV per Yb or Ni atom higher. The list leaves out further states, from +4.1 up.", "Spin–orbit coupling takes the ground state's density of states at the Fermi level from 1.56 to 1.98 per eV per atom. So large a change may come from a sharp peak, and is then unreliable."]}}